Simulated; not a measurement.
{"formula": "CdSnBr4", "space_group": "C2/m", "property": "band gap", "method": {"name": "HSE06, without phonons or spin–orbit coupling, but for the values that name the coupling", "program": "dft", "known_error": "In our tests on 31 oxides and halides of Zn, Cd, Ga, In, Ge, Sn or Sb, HSE06's gap was nearly always narrower than the measured one, by 0.55 eV on average."}, "notes": ["The change that spin–orbit coupling makes to the gap is from HSE06 made self-consistent with it.", "Coordinates of k are in the reciprocal axes of the conventional cell."], "structure": {"cell": {"a": 14.435, "b": 4.108, "c": 7.283, "beta": 119.31}, "sites": [["Cd", "2a", 0, 0, 0], ["Sn", "2d", 0, 0.5, 0.5], ["Br", "4i", 0.1295, 0, 0.8174], ["Br", "4i", 0.3745, 0, 0.7269]], "relaxed_in": "r²SCAN+rVV10", "starting_structure": "a calculated one, made by putting other elements into a structure from the Materials Project or the Crystallography Open Database and relaxing it with the learned potential PET-OMat"}, "values": {"band_gap_eV": 2.96, "gap_type": "indirect", "valence_top_at": "zone-boundary point k = (0, 0, 0.5)", "conduction_bottom_at": "Γ", "least_direct_gap_eV": 3.42, "least_direct_gap_at": "zone-boundary point k = (1, 0, 0)", "band_gap_with_spin_orbit_eV": 2.93, "least_direct_gap_with_spin_orbit_eV": 3.35}, "ground_state": {"method": "r²SCAN+rVV10", "program": "dft", "energy_above_hull_meV_per_atom": 39, "band_gap_eV": 2.41, "band_gap_with_spin_orbit_eV": 2.39, "magnetic_order": "none"}, "run_times": {"this_property": ["HSE06 single point with band energies, 2 runs (6 atoms): 8 s (48 k-points, bands at 6 k-points) and 9 s (30 k-points, bands at 2 k-points) on 16 vCPUs (Intel Xeon).", "HSE06+SOC single point with band energies (6 atoms, 30 k-points, bands at 2 k-points): 39 s on 16 vCPUs (AMD EPYC).", "Together these used 15 vCPU-minutes."]}}